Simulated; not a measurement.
{"formula": "BaMo0.65W0.35O4", "space_group": "I4_1/a", "property": "random alloy", "of": {"alloy": "BaMo1-xWxO4", "x": 0.35}, "method": {"name": "r²SCAN on a special quasirandom cell of 120 atoms, at 0 K and without the entropy of mixing; the gap is HSE06's without spin–orbit coupling, self-consistent on one k-point, plus what a dense mesh adds in the end members, and with degenerate band edges averaged", "program": "The DFT code, and icet 4.0 for the arrangement", "known_error": "In our tests on 35 oxides of early transition metals to which it gave over 4 eV, HSE06's gap was always wider than the measured one, mostly an edge of absorption, by 1.0 eV on average; in 15 alloys, mostly of tetrahedral semiconductors, its bowing was 0.2 eV off on average."}, "notes": ["A point with no name holds a band edge of an end member, and in the alloy may lie on a valley's slope.", "In our tests two codes' mixing energies differed by up to 1.3 meV per atom, which here would be 0.03 eV in the interaction parameter.", "The distances are means over each shared site's 4 nearest atoms.", "The formation energy is relative to bcc Ba, bcc Mo, bcc W and O₂ molecules.", "Coordinates of k are in the reciprocal axes of the conventional cell."], "structure": {"origin_choice": 2, "cell": {"a": 5.627, "c": 12.727}, "sites": [["Ba", "4a", 0, 0.25, 0.125], [{"Mo": 0.65, "W": 0.35}, "4b", 0, 0.25, 0.625], ["O", "16f", 0.1224, 0.0185, 0.7029]], "relaxed_in": "r²SCAN", "starting_structure": "one between the relaxed BaMoO4 and BaWO4, both begun in the structure of BaMoO4, which is a measured one from the Crystallography Open Database"}, "values": {"band_gap_eV": 5.65, "band_gap_with_spin_orbit_eV": 5.63, "gap_type": "direct", "valence_top_at": "Γ", "conduction_bottom_at": "Γ", "gaps_to_the_conduction_edge_at_other_points_eV": {"zone-boundary point k = (0, 0, 1)": 5.74, "near k = (0.38, 0.36, 1)": 5.79, "near k = (0.3, 0.06, 1)": 5.87}, "bowing_at_this_x_eV": 0.96, "end_members_gaps_in_this_structure_eV": {"BaMoO4": 5.59, "BaWO4": 6.34}, "mixing_energy_meV_per_atom": 0.1, "interaction_parameter_eV_per_shared_site": 0.002, "formation_energy_eV_per_atom": -2.801, "density_g_per_cm3": 5.41, "volume_Å3_per_atom": 16.79, "volume_above_vegards_law_percent": 0.0, "mean_nearest_neighbour_distances_Å": {"Mo–O": 1.77, "W–O": 1.78}}, "ground_state": {"method": "r²SCAN", "program": "dft", "energy_above_hull_meV_per_atom": 0}, "notes_on_the_results": {"notes": ["The gap with spin–orbit coupling is HSE06's, less the 0.02 eV that the coupling takes from r²SCAN's gap in this cell.", "The structure is the supercell's average, in BaMoO4's symmetry, and the atoms lie up to 0.02 Å from its sites. A learned potential took the relaxation's first steps, and DFT finished it."]}, "run_times": {"this_property": ["r²SCAN single point, 2 runs (12 atoms): 10 s (4×4×4 k-mesh, spin-polarised) and 10 s (200 k-points) on 4 vCPUs (Intel Xeon).", "r²SCAN relaxation (12 atoms, 4×4×4 k-mesh, 5 steps): 11 s on 4 vCPUs (Intel Xeon).", "r²SCAN single point with band energies, 2 runs (12 atoms, 4×4×4 k-mesh): 8 s (bands at 3 k-points) and 12 s (bands at 44 k-points) on 4 vCPUs (Intel Xeon).", "The learned potential PET-MAD, first guess at the structure, which DFT may not use (12 atoms): 10 s on 4 vCPUs (AMD EPYC).", "r²SCAN single point, 4 runs (12 atoms): from 6 s (4×4×4 k-mesh, spin-polarised) to 10 s (80 k-points) on 4 vCPUs (AMD EPYC), summing to 29 s.", "r²SCAN relaxation (12 atoms, 4×4×4 k-mesh, 5 steps): 8 s on 4 vCPUs (AMD EPYC).", "r²SCAN relaxation (120 atoms, 2×2×2 k-mesh, 4 steps): 70 s on 16 vCPUs (AMD EPYC).", "r²SCAN single point with band energies, 4 runs (12 atoms): from 3 s (10 k-points, bands at 4 k-points) to 8 s (4×4×4 k-mesh, bands at 44 k-points) on 4 vCPUs (AMD EPYC), summing to 19 s.", "r²SCAN single point with band energies (120 atoms, 1 k-point, bands at 10 k-points): 60 s on 16 vCPUs (AMD EPYC).", "The learned potential PET-MAD, relaxations of the shaken end members, with the choice of their supercell (120 atoms): 59 s on 4 vCPUs (AMD EPYC).", "HSE06 single point with band energies, 4 runs (12 atoms, bands at 4 k-points): from 7 s (32 k-points) to 19 s (10 k-points) on 16 vCPUs, summing to 45 s.", "icet and the learned potential PET-MAD, search for a special quasirandom structure, and its relaxation to start DFT from (120 atoms): 40 s on 4 vCPUs (AMD EPYC).", "r²SCAN+SOC single point with band energies, 2 runs (12 atoms, 10 k-points, bands at 4 k-points): 8 s each on 4 vCPUs (AMD EPYC).", "r²SCAN+SOC single point with band energies (120 atoms, 1 k-point, bands at 1 k-point): 58 s on 16 vCPUs (AMD EPYC).", "HSE06 single point with unfolded bands (120 atoms, 1 k-point, bands at 4 k-points): 51 min on 16 vCPUs (Intel Xeon).", "Together these used 15 vCPU-hours.", "Its runs, timed or not, include those on its pure end members."]}}